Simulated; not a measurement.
{"formula": "K2LiAlH6", "space_group": "R-3m", "property": "infrared spectrum", "method": {"name": "r²SCAN, from the harmonic vibrations at Γ and the Born charges", "program": "dft", "known_error": "In our tests of r²SCAN on 200 measured infrared and Raman lines of 41 crystals, half of the frequencies were within 1.6% and nine in ten within 7%, soft ones worst, but no intensity was compared with a measurement."}, "notes": ["By symmetry, the optical modes are 7A1g + 9Eg, seen in Raman spectra alone; 8A2u + 10Eu, seen in infrared spectra alone; and 2A1u + 2A2g, seen in neither.", "Only a few kinds of bond are examined in naming a mode's motion, so it may also stretch others.", "The lines are at their harmonic, transverse frequencies. Stability away from Γ wasn't calculated. Intensities are areas, averaged over directions and for a mole of the formula as it's written. A relative one has the largest as 100, and is null where symmetry forbids the line. Brackets give the direction of the field that is absorbed. Only the main shares of the kinetic energy are given.", "The remaining notes are on the crystal's structure and ground state.", "The gap in r²SCAN is typically 20 to 30% too narrow, by our tests."], "structure": {"cell": {"a": 5.564, "c": 27.142}, "sites": [["K", "6c", 0, 0, 0.127], ["K", "6c", 0, 0, 0.2863], ["Li", "6c", 0, 0, 0.4075], ["Al", "3a", 0, 0, 0], ["Al", "3b", 0, 0, 0.5], ["H", "18h", 0.1445, 0.8555, 0.4608], ["H", "18h", 0.1512, 0.8488, 0.0372]], "relaxed_in": "r²SCAN", "starting_structure": "a calculated one from the Materials Project"}, "values": {"infrared_active_lines": 18, "strongest_line_cm-1": 773, "its_intensity_km_per_mol": 3267, "total_intensity_km_per_mol": 14979, "highest_polar_longitudinal_frequency_cm-1": 1449, "lines": [{"frequency_cm-1": 104, "symmetry": "Eu (⊥ c)", "relative_intensity": 0, "raman_active": false, "kinetic_energy": "K 79%, Al 18%"}, {"frequency_cm-1": 114, "symmetry": "Eg", "relative_intensity": null, "raman_active": true, "kinetic_energy": "K 93%"}, {"frequency_cm-1": 115, "symmetry": "A1g", "relative_intensity": null, "raman_active": true, "kinetic_energy": "K 99%"}, {"frequency_cm-1": 121, "symmetry": "A2u (∥ c)", "relative_intensity": 0, "raman_active": false, "kinetic_energy": "K 99%"}, {"frequency_cm-1": 133, "symmetry": "A1g", "relative_intensity": null, "raman_active": true, "kinetic_energy": "K 100%"}, {"frequency_cm-1": 143, "symmetry": "Eg", "relative_intensity": null, "raman_active": true, "kinetic_energy": "K 100%"}, {"frequency_cm-1": 169, "symmetry": "A2u (∥ c)", "relative_intensity": 2, "raman_active": false, "kinetic_energy": "Al 44%, K 34%, Li 15%"}, {"frequency_cm-1": 207, "symmetry": "Eu (⊥ c)", "relative_intensity": 4, "raman_active": false, "kinetic_energy": "Al 51%, K 30%", "motion": "shifts AlH₆ groups"}, {"frequency_cm-1": 217, "symmetry": "Eu (⊥ c)", "relative_intensity": 5, "raman_active": false, "kinetic_energy": "Al 67%, K 24%", "motion": "shifts AlH₆ groups"}, {"frequency_cm-1": 245, "symmetry": "A2u (∥ c)", "relative_intensity": 1, "raman_active": false, "kinetic_energy": "Al 86%", "motion": "shifts AlH₆ groups"}, {"frequency_cm-1": 271, "symmetry": "Eg", "relative_intensity": null, "raman_active": true, "kinetic_energy": "Li 87%"}, {"frequency_cm-1": 297, "symmetry": "Eu (⊥ c)", "relative_intensity": 6, "raman_active": false, "kinetic_energy": "Li 81%"}, {"frequency_cm-1": 413, "symmetry": "A1g", "relative_intensity": null, "raman_active": true, "kinetic_energy": "Li 98%"}, {"frequency_cm-1": 441, "symmetry": "A2u (∥ c)", "relative_intensity": 18, "raman_active": false, "kinetic_energy": "Li 73%, Al 19%"}, {"frequency_cm-1": 443, "symmetry": "A2g", "relative_intensity": null, "raman_active": false, "kinetic_energy": "H 100%", "motion": "turns AlH₆ groups"}, {"frequency_cm-1": 447, "symmetry": "Eg", "relative_intensity": null, "raman_active": true, "kinetic_energy": "H 93%", "motion": "turns AlH₆ groups"}, {"frequency_cm-1": 508, "symmetry": "A2g", "relative_intensity": null, "raman_active": false, "kinetic_energy": "H 100%", "motion": "turns AlH₆ groups"}, {"frequency_cm-1": 528, "symmetry": "Eg", "relative_intensity": null, "raman_active": true, "kinetic_energy": "H 99%", "motion": "turns AlH₆ groups"}, {"frequency_cm-1": 735, "symmetry": "A1u", "relative_intensity": null, "raman_active": false, "kinetic_energy": "H 100%", "motion": "bends AlH₆ groups"}, {"frequency_cm-1": 742, "symmetry": "Eu (⊥ c)", "relative_intensity": 68, "raman_active": false, "kinetic_energy": "H 92%", "motion": "bends AlH₆ groups"}, {"frequency_cm-1": 773, "symmetry": "A2u (∥ c)", "relative_intensity": 100, "raman_active": false, "kinetic_energy": "H 83%, Al 16%", "motion": "bends AlH₆ groups"}, {"frequency_cm-1": 787, "symmetry": "Eu (⊥ c)", "relative_intensity": 76, "raman_active": false, "kinetic_energy": "H 95%", "motion": "bends AlH₆ groups"}, {"frequency_cm-1": 793, "symmetry": "A1u", "relative_intensity": null, "raman_active": false, "kinetic_energy": "H 100%", "motion": "bends AlH₆ groups"}, {"frequency_cm-1": 850, "symmetry": "Eu (⊥ c)", "relative_intensity": 59, "raman_active": false, "kinetic_energy": "H 89%", "motion": "bends AlH₆ groups"}, {"frequency_cm-1": 876, "symmetry": "Eu (⊥ c)", "relative_intensity": 0, "raman_active": false, "kinetic_energy": "H 100%", "motion": "bends AlH₆ groups"}, {"frequency_cm-1": 947, "symmetry": "Eg", "relative_intensity": null, "raman_active": true, "kinetic_energy": "H 100%", "motion": "bends AlH₆ groups"}, {"frequency_cm-1": 949, "symmetry": "A1g", "relative_intensity": null, "raman_active": true, "kinetic_energy": "H 100%", "motion": "bends AlH₆ groups"}, {"frequency_cm-1": 965, "symmetry": "Eg", "relative_intensity": null, "raman_active": true, "kinetic_energy": "H 100%", "motion": "bends AlH₆ groups"}, {"frequency_cm-1": 998, "symmetry": "A2u (∥ c)", "relative_intensity": 7, "raman_active": false, "kinetic_energy": "H 93%", "motion": "bends AlH₆ groups"}, {"frequency_cm-1": 1052, "symmetry": "A1g", "relative_intensity": null, "raman_active": true, "kinetic_energy": "H 100%", "motion": "bends AlH₆ groups"}, {"frequency_cm-1": 1148, "symmetry": "Eg", "relative_intensity": null, "raman_active": true, "kinetic_energy": "H 100%", "motion": "stretches Al–H antisymmetrically"}, {"frequency_cm-1": 1233, "symmetry": "Eg", "relative_intensity": null, "raman_active": true, "kinetic_energy": "H 100%", "motion": "stretches Al–H antisymmetrically"}, {"frequency_cm-1": 1288, "symmetry": "Eu (⊥ c)", "relative_intensity": 77, "raman_active": false, "kinetic_energy": "H 99%", "motion": "stretches Al–H antisymmetrically"}, {"frequency_cm-1": 1318, "symmetry": "Eu (⊥ c)", "relative_intensity": 4, "raman_active": false, "kinetic_energy": "H 98%", "motion": "stretches Al–H antisymmetrically"}, {"frequency_cm-1": 1355, "symmetry": "A2u (∥ c)", "relative_intensity": 31, "raman_active": false, "kinetic_energy": "H 99%", "motion": "stretches Al–H antisymmetrically"}, {"frequency_cm-1": 1433, "symmetry": "A2u (∥ c)", "relative_intensity": 1, "raman_active": false, "kinetic_energy": "H 97%", "motion": "stretches Al–H antisymmetrically"}, {"frequency_cm-1": 1541, "symmetry": "A1g", "relative_intensity": null, "raman_active": true, "kinetic_energy": "H 100%", "motion": "stretches Al–H symmetrically"}, {"frequency_cm-1": 1545, "symmetry": "A1g", "relative_intensity": null, "raman_active": true, "kinetic_energy": "H 100%", "motion": "stretches Al–H symmetrically"}]}, "ground_state": {"method": "r²SCAN", "program": "dft", "energy_above_hull_meV_per_atom": 0, "magnetic_order": "none"}, "notes_on_the_results": {"notes": ["The Born charges, as means over directions and each element's atoms, are 1.06 for K, 1.00 for Li, 2.08 for Al and −0.87 for H. A line's dipole needn't follow from the mean Born charges, since their principal values run from −1.26 to −0.67 for H."]}, "run_times": {"this_property": ["r²SCAN DFPT Γ-point phonons, permittivity and Born charges with their ground state (20 atoms, 32 k-points, further k-points of its own for the field's response): 18 s on 16 vCPUs (AMD EPYC)."]}}